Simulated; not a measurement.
{"formula": "Sr2Cu3Au", "space_group": "Fmmm", "property": "Mössbauer parameters", "of": {"nucleus": "197Au"}, "method": {"name": "r²SCAN", "program": "dft", "known_error": "Those of linear gold(I) were 11 to 38% too small, and those of square-planar gold(III) up to 1.9 mm/s off, most of all where the measured one is near zero."}, "notes": ["Spin–orbit coupling is left out, which can move the gradients at and beside Au. In our tests it moved some heavy elements' by next to nothing, and Bi's in Bi₂Se₃ by over half.", "The line was fitted to shifts from −1.47 to +2.45 mm/s, so one outside that range may be further off."], "values": {"sites": {"Au": {"isomer_shift_mm_per_s": null, "quadrupole_splitting_mm_per_s": 2.49, "Vzz_1e21_V_per_m2": 23.5, "asymmetry": 0.01, "Vzz_axis": "along a"}}}, "structure": {"cell": {"a": 8.4, "b": 8.711, "c": 15.031}, "sites": [["Sr", "8f", 0.25, 0.25, 0.25], ["Sr", "8g", 0.2486, 0, 0], ["Cu", "8i", 0, 0, 0.3395], ["Cu", "16m", 0, 0.2414, 0.4194], ["Au", "8i", 0, 0, 0.167]], "relaxed_in": "r²SCAN", "starting_structure": "a calculated one from the Alexandria database"}, "ground_state": {"method": "r²SCAN", "program": "dft", "energy_above_hull_meV_per_atom": 55, "magnetic_order": "none"}, "notes_on_the_results": {"notes": ["The parameters are for atoms at rest. Velocities are for the γ ray of 77.3 keV. The splitting has the sign of eQVzz, for the ground level's tabulated quadrupole moment Q of +547 mb (Stone, IAEA, INDC(NDS)-0833, 2021).", "At Au the isomer shift comes out as +6.54 mm/s.", "By Löwdin's projections in the DFT code, Au's d orbitals hold 9.72 electrons, and dxy + dx²−y² − (dxz + dyz)/2 − dz² is −0.01, with z along the axis of Vzz. These counts move charge from anions to cations, so they compare only between sites with like neighbours, and to about 0.03 electron. A positive imbalance makes Vzz more positive, but uneven p orbitals, which aren't counted, often outweigh it.", "The isomer shift is against a source in Pt, from the density at the nucleus by a straight line that is fitted to the measured shifts of 12 sites. It misses those by nearly a fifth of their range, so the shift isn't given as a value."]}, "run_times": {"this_property": ["r²SCAN single point with electric field gradients (12 atoms, 720 k-points): 51 s on 4 vCPUs (Intel Xeon).", "r²SCAN single point with electric field gradients on a coarser k-mesh as a check (12 atoms, 360 k-points): 39 s on 4 vCPUs (Intel Xeon).", "r²SCAN single point (12 atoms, 360 k-points): 31 s on 16 vCPUs (Intel Xeon).", "Together these used 14 vCPU-minutes."]}}